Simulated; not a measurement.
{"formula": "MgCr3Pd12", "space_group": "P4/mmm", "property": "altermagnetism and spin splitting", "method": {"name": "r²SCAN", "program": "dft", "known_error": "Its classing of a given order agreed with a second analysis for all 137 antiferromagnets in our tests, so it is as sure as the calculated order and structure."}, "notes": ["The remaining notes are on the crystal's structure and ground state.", "r²SCAN can give a metal moments that are too large, or that the real one lacks, and can choose the wrong order."], "structure": {"cell": {"a": 3.901, "c": 15.621}, "sites": [["Mg", "1a", 0, 0, 0], ["Cr", "1b", 0, 0, 0.5], ["Cr", "2g", 0, 0, 0.2507], ["Pd", "1c", 0.5, 0.5, 0], ["Pd", "1d", 0.5, 0.5, 0.5], ["Pd", "2h", 0.5, 0.5, 0.2515], ["Pd", "4i", 0, 0.5, 0.1275], ["Pd", "4i", 0, 0.5, 0.3756]], "relaxed_in": "r²SCAN", "starting_structure": "a calculated one from the Alexandria database"}, "values": {"is_altermagnet": false, "largest_spin_moment_within_a_sphere_μB": 3.46}, "ground_state": {"method": "r²SCAN", "program": "dft", "energy_above_hull_meV_per_atom": 0, "magnetic_order": "antiferromagnetic"}, "notes_on_the_results": {"notes": ["In the calculated order, spins are opposed in all of the Cr1–Cr2 pairs at 3.89 Å and in all of the Cr1–Cr1 pairs at 3.90 Å. An element's sites are numbered as they come in the structure. The real crystal's pattern can be another.", "It isn't an altermagnet, since a translation takes one spin's atoms to the other's, which makes the two spins' bands the same at every k-point. None of the orders that were searched is one."]}}